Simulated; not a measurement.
{"series": "Loss of NEtMe from Sc(NEtMe)Z2 as a radical, in the gas", "what_changes": "the ligand Z, which stays", "about": "These values are gathered from the members' own records, and the series may have further members that aren't given here. A pair of members is compared in the methods that have both. The methods disagree on it if two put it in opposite orders, each by more than any stated margin, and it's otherwise too close to tell if one is within that margin. Signs are counted likewise. A percentage is null where the mean size is within the margin. Agreement between methods doesn't show that they're right.", "quantities": [{"quantity": "the reaction's enthalpy at 298 K, in kJ/mol", "methods_and_checks": ["Single points, in Gaussian bases, on PBE0-D3(BJ) structures, with shared vibrational and spin–orbit terms. CCSD(T) is in a triple-zeta basis, with MP2's correction to quadruple zeta. A member may never have been made. The check that follows covers only the members that are marked as within it. On 30 measured transition metals' bond enthalpies (nearly all to F, Cl or methyl, and none of them to Zr or Hf), ωB97M-V is off by a mean of 18 kJ/mol (4.8%), and passes the marks that were set beforehand."], "members": [{"member": "ScCp2(NEtMe) (Z = Cp)", "note": "ωB97M-V's reaction energy is 28 kJ/mol below CCSD(T)'s 351 (both electronic), so the main value is unsure.", "ωB97M-V": 306.0, "PBE0-D3(BJ)": 294.5, "r²SCAN-D4": 295.9, "ωB97M(2)": 327.9, "CCSD(T)": 334.4}, {"member": "ScCl2(NEtMe) (Z = Cl)", "ωB97M-V": 362.3, "PBE0-D3(BJ)": 360.0, "r²SCAN-D4": 357.3, "ωB97M(2)": 376.1, "CCSD(T)": 387.2}, {"member": "Sc(NEtMe)3 (Z = NEtMe, ethylmethylamido)", "ωB97M-V": 367.3, "PBE0-D3(BJ)": 348.3, "r²SCAN-D4": 340.2, "ωB97M(2)": 364.1, "CCSD(T)": 380.5}], "agreement": {"margin": 4.0, "all methods": {"on_each_member's_sign": {"agree": 3, "disagree": 0}, "on_each_pair's_order": {"agree": 2, "disagree": 1}}, "PBE0-D3(BJ) against ωB97M-V": {"on_each_member's_sign": {"agree": 3, "disagree": 0}, "on_each_pair's_order": {"agree": 2, "disagree": 1}, "mean_difference": -10.9, "mean_absolute_difference_as_percent_of_the_mean_size": 3.2, "mean_absolute_difference_in_changes_between_members_as_percent_of_their_mean_size": 27.2}, "r²SCAN-D4 against ωB97M-V": {"on_each_member's_sign": {"agree": 3, "disagree": 0}, "on_each_pair's_order": {"agree": 2, "disagree": 1}, "mean_difference": -14.1, "mean_absolute_difference_as_percent_of_the_mean_size": 4.1, "mean_absolute_difference_in_changes_between_members_as_percent_of_their_mean_size": 36.1}, "ωB97M(2) against ωB97M-V": {"on_each_member's_sign": {"agree": 3, "disagree": 0}, "on_each_pair's_order": {"agree": 2, "disagree": 1}, "mean_difference": 10.8, "mean_absolute_difference_as_percent_of_the_mean_size": 3.8, "mean_absolute_difference_in_changes_between_members_as_percent_of_their_mean_size": 40.9}, "CCSD(T) against ωB97M-V": {"on_each_member's_sign": {"agree": 3, "disagree": 0}, "on_each_pair's_order": {"agree": 2, "disagree": 1}, "mean_difference": 22.2, "mean_absolute_difference_as_percent_of_the_mean_size": 6.4, "mean_absolute_difference_in_changes_between_members_as_percent_of_their_mean_size": 24.8}}}, {"quantity": "the length of the bond that breaks, in Å", "methods_and_checks": ["Relaxed in PBE0-D3(BJ), in the DFT code. On 33 measured gas-phase bond lengths, PBE0-D3(BJ) is off by a mean of 0.009 Å (0.5%), and passes the marks that were set beforehand."], "members": [{"member": "ScCp2(NEtMe) (Z = Cp)", "PBE0-D3(BJ)": 2.041}, {"member": "ScCl2(NEtMe) (Z = Cl)", "PBE0-D3(BJ)": 1.936}, {"member": "Sc(NEtMe)3 (Z = NEtMe, ethylmethylamido)", "PBE0-D3(BJ)": 2.017}]}]}